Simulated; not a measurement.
{"formula": "BaCaSn4", "space_group": "F-43m", "property": "band gap", "method": {"name": "HSE06, without phonons or spin–orbit coupling, but for the values that name the coupling", "program": "dft", "known_error": "In our tests HSE06 closed several narrow gaps, of up to 0.3 eV, and an optical one of 0.75 eV. A zero can also be false where the real crystal has a lower symmetry."}, "values": {"band_gap_eV": 0.0, "band_gap_with_spin_orbit_eV": 0.0}, "structure": {"cell": {"a": 9.025}, "sites": [["Ba", "4a", 0, 0, 0], ["Ca", "4c", 0.25, 0.25, 0.25], ["Sn", "16e", 0.6279, 0.6279, 0.6279]], "relaxed_in": "r²SCAN", "starting_structure": "a calculated one from the Alexandria database"}, "ground_state": {"method": "r²SCAN", "program": "dft", "energy_above_hull_meV_per_atom": 175, "band_gap_eV": 0.0, "band_gap_with_spin_orbit_eV": 0.0, "magnetic_order": "none"}, "notes_on_the_results": {"notes": ["The valence and conduction bands overlap, by at least 0.21 eV.", "When HSE06 is made self-consistent with spin–orbit coupling, any gap is still under 0.05 eV."]}, "run_times": {"this_property": ["HSE06 single point with band energies (6 atoms, 5×5×5 k-mesh, bands at 6 k-points): 14 s on 16 vCPUs (AMD EPYC).", "HSE06+SOC single point with band energies (6 atoms, 5×5×5 k-mesh, bands at 4 k-points): 2.2 min on 16 vCPUs (Intel Xeon).", "Together these used 39 vCPU-minutes."]}}